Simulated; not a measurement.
{"formula": "SnAs4Te7", "space_group": "P-3m1", "property": "refractive index and optical absorption", "method": {"name": "r²SCAN with spin–orbit coupling, by independent particles, with the shift that would give HSE06's gap without the coupling, and without excitons, local fields or phonons", "program": "dft", "known_error": "In our tests it missed 15 measured gaps of compounds of Tl, Pb or Bi by 0.4 eV on average, mostly too low, and eight refractive indices were 4% too high."}, "notes": ["Each transition is smeared by 0.1 eV, which limits how well an onset is placed.", "Local fields would lower the index and the absorption most for light polarised perpendicular to its layers. In our tests on four layered semiconductors, that index less the one within the layers was 0.2 to 0.6 too high, so a large birefringence may be half the real one, and a small one many times too small or of the wrong sign.", "The remaining notes are on the crystal's structure and ground state.", "With spin–orbit coupling a gap in r²SCAN+rVV10 is usually too narrow, so it needn't be nearer the real one than the gap without."], "caution": "The crystal's structure or ground state is in some doubt; see the notes after the results.", "values": {"refractive_index_at_long_wavelengths": 8.03, "electronic_permittivity": 64.5, "refractive_index_at_589_nm": 4.31, "refractive_index_at_589_nm_by_polarisation": {"across c": 4.0, "along c": 4.89}, "birefringence_at_long_wavelengths": 1.048, "birefringence_at_589_nm": 0.896, "abbe_number": null, "onset_of_direct_absorption_at_1_per_μm_eV": 0.33, "onset_above_band_gap_eV": 0.14, "onset_of_direct_absorption_at_10_per_μm_eV": 0.63, "direct_absorption_at_589_nm_per_μm": 130, "efficiency_of_an_ideal_solar_cell_0.5_μm_thick_by_direct_absorption_percent": 1.1}, "structure": {"cell": {"a": 4.117, "c": 23.395}, "sites": [["Sn", "1a", 0, 0, 0], ["As", "2d", "1/3", "2/3", 0.1635], ["As", "2d", "1/3", "2/3", 0.4225], ["Te", "1b", 0, 0, 0.5], ["Te", "2c", 0, 0, 0.229], ["Te", "2d", "1/3", "2/3", 0.6445], ["Te", "2d", "1/3", "2/3", 0.9154]], "relaxed_in": "r²SCAN+rVV10", "starting_structure": "a calculated one from the Open Quantum Materials Database"}, "ground_state": {"method": "r²SCAN+rVV10", "program": "dft", "energy_above_hull_meV_per_atom": 27, "magnetic_order": "none"}, "notes_on_the_results": {"notes": ["Every transition is moved up by 0.15 eV, which without the coupling would make the least direct gap 0.46 eV, as in HSE06. The coupling narrows r²SCAN's least direct gap by 0.15 eV, to 0.16 eV, which the shift makes 0.31 eV. It narrows r²SCAN's band gap by 0.23 eV, and the same change turns the 0.42 eV in HSE06 into 0.19 eV.", "The polarisations' onsets lie close together: their spread, from where one reaches 1 per μm to where all do, is 0.07 eV.", "Up to 7 eV, the mean ε₂, smoothed, has a peak of 84 at 1.4 eV.", "Light of 589 nm lies above the direct gap, so the index there is the real part of a complex one, which we haven't tested and which can change fast with the wavelength. The mean index doesn't rise from 656 nm to 486, where it is 5.15 and 2.53, so it has no Abbe number.", "Sunlight (AM1.5G) offers 69.0 mA/cm² above the band gap of 0.19 eV, of which a film 500 nm thick on a mirror, with no reflection at its front, absorbs 68.3 by direct transitions. With only the radiative loss of a perfect absorber with that gap, a film's efficiency would be 1.1%.", "Without the coupling, by the same functional and shift, absorption would reach 1 per μm at 0.46 eV, which is 0.04 eV above its band gap of 0.42 eV; at 589 nm the absorption would be 137 per μm and the index 4.88; a film's efficiency would be 10.6%.", "The onsets share the error of HSE06's gap. In our tests on 27 semiconductors to which it gave under 1 eV, HSE06 missed the measured gap by 0.2 eV on average.", "The remaining notes are on the crystal's structure and ground state.", "In r²SCAN+rVV10, a gap as narrow as this crystal's is often half the real one, or less."]}, "run_times": {"this_property": ["r²SCAN single point, 2 runs (12 atoms): 8 s (36 k-points) and 12 s (144 k-points) on 4 vCPUs (AMD EPYC).", "r²SCAN single point with band energies, 4 runs (12 atoms, 144 k-points): from 13 s (bands at 77 k-points) to 16 s (bands at 52 k-points) on 16 vCPUs (AMD EPYC), summing to 58 s.", "r²SCAN single point with band energies (12 atoms, 144 k-points, bands at 19 k-points): 15 s on 4 vCPUs (AMD EPYC).", "HSE06 single point with band energies, 4 runs (12 atoms, 98 k-points): from 80 s (bands at 7 k-points) to 1.8 min (bands at 20 k-points) on 16 vCPUs (AMD EPYC), summing to 6.0 min.", "r²SCAN+SOC single point with band energies (12 atoms, 98 k-points, with a search for the band edges over many further k-points): 25 s on 16 vCPUs (AMD EPYC).", "r²SCAN+SOC ground state and band symmetries (12 atoms, 72 k-points): 90 s on 16 vCPUs (AMD EPYC).", "r²SCAN+SOC single point with independent-particle optics (12 atoms, 144 k-points, 3,888-point k-mesh for the optics, 122 empty bands): 59 min on 32 vCPUs (AMD EPYC).", "r²SCAN single point with independent-particle optics (12 atoms, 144 k-points, 3,888-point k-mesh for the optics, 61 empty bands): 3.6 min on 16 vCPUs (AMD EPYC).", "r²SCAN single point with independent-particle optics (12 atoms, 144 k-points, 61 empty bands): 8.3 min on 4 vCPUs (AMD EPYC).", "Together these used 35 vCPU-hours."]}}